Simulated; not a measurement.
{"formula": "TiO2", "space_group": "P4_2/mnm", "property": "a dopant's or impurity's charge states, levels and formation energy", "of": {"defect": "Mn on Ti's site"}, "series": ["Guests on Ti's site in TiO2 (P4_2/mnm)", "Mn on Ti's site in different crystals"], "results": {"r²SCAN": {"method": {"name": "r²SCAN supercell at one k-point, searched from several starting structures in PBEsol, with more supplied afterwards, corrected for its size, and set against HSE06's band edges, with the energies of the states that are stable or nearly so from a larger supercell of 192 atoms", "program": "VASP 6.6.1 for the supercells and the alignment of the band edges, and our DFT code for the host's permittivities, gap in HSE06 and competing phases, with our own scripts for the search, the relaxations and the size correction", "known_error": "As it's run here, against 45 measured levels of 3d metals on a site (19 in Si or Ge), this method was 0.21 eV off on average, or 17% of the gap (101% at worst), and mostly too high, where guessing mid-gap is 24% off. Any that it didn't find in the gap (8) count as at its edge. That missed our pass mark, since it often mistook the change from one guest to another. As it's run here, 30 levels of 3d metals were 0.19 eV from measured ones on average, or 22% of their mean depth, and mostly too high. Any that it didn't find in the gap (1) count as at its edge. The tests of the method as it's run here weren't blind: the calculation, and our rules for which values count, were refined after results on those cases had been seen, though nothing was fitted to them. With earlier builds and no larger supercell, a blind test passed our mark on 28 levels of Ti to Cu, nearly all in tetrahedral semiconductors, whose depths were 0.18 eV from measured ones on average (21% of the mean depth), though both in gaps of over 3.5 eV were 0.8 eV too high. Formation energies were checked only for 8 interstitial 3d metals in Si, and were 0.43 eV (16%) from measured ones on average, and mostly too low.", "formation_energies": "They are VASP's, all shifted by under 0.01 eV, which is our DFT code's difference from it on single points at a charge of 0, each with its own elements. That is because VASP's PAW files here are lighter."}, "values": {"host_band_gap_in_HSE06_eV": 3.38, "stable_charges": null, "transition_levels": [{"charges": "+3/+1", "above_valence_band_eV": null, "below_conduction_band_eV": null}], "formation_energy_with_fermi_level_at_valence_band_top_eV": {"+3": -0.62, "+2": 0.41, "+1": null}, "formation_energy_with_fermi_level_in_mid_gap_eV": null, "growth_for_these_energies": {"favours_the_defect": "most", "chemical_potentials_from_elements_at_0_K_eV": {"Mn": -4.0, "Ti": -7.76}, "in_equilibrium_with": ["solid MnO₂ from the Materials Project"]}, "unpaired_electrons": {"+3": 2}}, "bader_charges": {"method": "Bader's partition of r²SCAN's density in our DFT code, on VASP's structures and spins, in units of e. They are usually much smaller than formal charges.", "by_the_cell's_charge": {"+3": {"guest": 2.07, "atom_that_it_replaces": 2.38, "nearest_neighbours": [{"element": "O", "count": 6, "mean_charge": -0.89, "in_the_perfect_crystal": -1.19}]}, "0": {"guest": 2.04, "atom_that_it_replaces": 2.38, "nearest_neighbours": [{"element": "O", "count": 6, "mean_charge": -1.14, "in_the_perfect_crystal": -1.19}]}, "−1": {"guest": 1.89, "atom_that_it_replaces": 2.38, "nearest_neighbours": [{"element": "O", "count": 6, "mean_charge": -1.16, "in_the_perfect_crystal": -1.19}]}, "−2": {"guest": 1.69, "atom_that_it_replaces": 2.38, "nearest_neighbours": [{"element": "O", "count": 6, "mean_charge": -1.18, "in_the_perfect_crystal": -1.19}]}}}, "second_code": {"method": "Our DFT code repeated the stable states in r²SCAN as single points on VASP's structures and spins, with its own PAW files and its own energies of the elements. It then searched each for a lower electronic state, with the spin free and the atoms held. The structures, the band edges, any change in a larger supercell and any hydrogen-like estimate are taken from the first calculation, so those aren't checked.", "search_by_charge": {"+3": "It found no state more than 0.05 eV lower.", "0": "It found no state more than 0.05 eV lower.", "−1": "It found no state more than 0.05 eV lower.", "−2": "It found no state more than 0.05 eV lower."}}}, "HSE06": {"method": {"name": "HSE06 supercell at one k-point, with the atoms relaxed from where r²SCAN left them after a search in PBEsol, and also from where the other hybrid did, and from the structures that were supplied afterwards, and corrected for its size, with r²SCAN's changes of energy in a larger supercell of 192 atoms", "program": "Our DFT code, after the semilocal runs in VASP 6.6.1, with our own scripts for the search, the relaxations and the size correction", "known_error": "As it's run here, against 45 measured levels of 3d metals on a site (19 in Si or Ge), this method was 0.18 eV off on average, or 16% of the gap (101% at worst), where guessing mid-gap is 24% off. Any that it didn't find in the gap (7) count as at its edge. That missed our pass mark, since it often mistook the change from one guest to another. As it's run here, 30 levels of 3d metals were 0.18 eV from measured ones on average, or 21% of their mean depth. Any that it didn't find in the gap (5) count as at its edge. The tests of the method as it's run here weren't blind: the calculation, and our rules for which values count, were refined after results on those cases had been seen, though nothing was fitted to them."}, "values": {"host_band_gap_eV": 3.42, "stable_charges": null, "transition_levels": [{"charges": "0/-1", "above_valence_band_eV": null, "below_conduction_band_eV": null}, {"charges": "-1/-2", "above_valence_band_eV": null, "below_conduction_band_eV": null}, {"charges": "-2/-3", "above_valence_band_eV": null, "below_conduction_band_eV": null}]}}, "DD-RSH-CAM": {"method": {"name": "DD-RSH-CAM supercell at one k-point, with the atoms relaxed from where r²SCAN left them after a search in PBEsol, and also from where the other hybrid did, and from the structures that were supplied afterwards, and corrected for its size, with r²SCAN's changes of energy in a larger supercell of 192 atoms", "program": "Our DFT code, after the semilocal runs in VASP 6.6.1, with our own scripts for the search, the relaxations and the size correction", "known_error": "As it's run here, against 42 measured levels of 3d metals on a site (19 in Si or Ge), this method was 0.23 eV off on average, or 19% of the gap (89% at worst), where guessing mid-gap is 24% off. Any that it didn't find in the gap (7) count as at its edge. That missed our pass mark, since it often mistook the change from one guest to another. It gave no value for 3 more. As it's run here, 27 levels of 3d metals were 0.44 eV from measured ones on average, or 51% of their mean depth. We count that as a miss. Any that it didn't find in the gap (7) count as at its edge. It gave no value for 3 more, which may be the harder ones. The tests of the method as it's run here weren't blind: the calculation, and our rules for which values count, were refined after results on those cases had been seen, though nothing was fitted to them."}, "values": {"host_band_gap_eV": 4.12, "stable_charges": null, "transition_levels": [{"charges": "+3/+2", "above_valence_band_eV": 0.66, "below_conduction_band_eV": 3.45}, {"charges": "+2/0", "above_valence_band_eV": null, "below_conduction_band_eV": null}, {"charges": "0/-1", "above_valence_band_eV": null, "below_conduction_band_eV": null}, {"charges": "-1/-2", "above_valence_band_eV": null, "below_conduction_band_eV": null}, {"charges": "-2/-3", "above_valence_band_eV": null, "below_conduction_band_eV": null}]}}}, "agreement": "This defect has settled charges or levels only in DD-RSH-CAM, so no other functional confirms them. At a charge of +3 their spins differ, with a net moment of 2 μB in r²SCAN, 2 μB in HSE06 and 0 μB in DD-RSH-CAM. At a charge of +2 their spins differ, with a net moment of 1 μB in r²SCAN, 3 μB in HSE06 and 1 μB in DD-RSH-CAM. At a charge of −3 their spins differ, with a net moment of 0 μB in r²SCAN, 4 μB in HSE06 and 6 μB in DD-RSH-CAM.", "explaining_quantities": {"about": "These are for the first supercell, and the charges that came out stable, except those whose energy is only an estimate. Each functional relaxes from the last one's structure, and stops once it's predicted to gain under 8 meV more (16 in r²SCAN, after its first step), so distances may be a few hundredths of an Å off its own minimum, or still the last one's. One k-point can split bonds that should be equal, by as much as 6% for a soft centre in a narrow gap, and so a splitting of that size doesn't show a real distortion. A guest's move off its site may be false too. Orbitals are Kohn–Sham ones at the supercell's one k-point, which misses the band edges, and count from that functional's own valence-band top with no correction for the cell's charge, so they aren't transition levels. The nearest atoms needn't all be bonded.", "host_band_edges_on_r²SCAN's_structure_with_the_mean_potentials_aligned": {"r²SCAN": {"valence_band_top_eV": 0.0, "conduction_band_bottom_eV": 2.19}, "HSE06": {"valence_band_top_eV": -0.63, "conduction_band_bottom_eV": 2.75}}, "r²SCAN": {"moments_and_shares": "within VASP's atomic spheres", "nearest_atoms_of_the_replaced_atom_Å": {"O": [1.95, 1.95, 1.95, 1.95, 1.98, 1.98]}, "by_charge": {"+3": {"is_settled": false, "nearest_atoms_Å": {"O": [1.71, 1.75, 1.86, 1.9, 1.92, 1.97]}, "guest_off_its_site_Å": 0.25, "largest_move_of_a_host_atom_Å": 0.96, "the_cell's_moment_μB": 2, "moment_on_the_guest_μB": 2.14, "highest_filled_orbital": {"eV": -0.14, "percent_on_the_guest": 0}, "lowest_empty_orbital": {"eV": 0.34, "percent_on_the_guest": 46}}, "0": {"is_settled": false, "no_atom_moved_in_this_functional": true, "nearest_atoms_Å": {"O": [1.9, 1.9, 1.9, 1.9, 1.92, 1.92]}, "guest_off_its_site_Å": 0.0, "largest_move_of_a_host_atom_Å": 0.06, "the_cell's_moment_μB": 3, "moment_on_the_guest_μB": 2.79, "highest_filled_orbital": {"eV": -0.11, "percent_on_the_guest": 0}, "lowest_empty_orbital": {"eV": 1.84, "percent_on_the_guest": 43}}, "-1": {"is_settled": false, "nearest_atoms_Å": {"O": [1.94, 1.94, 1.94, 1.94, 2.05, 2.05]}, "guest_off_its_site_Å": 0.0, "largest_move_of_a_host_atom_Å": 0.07, "the_cell's_moment_μB": 4, "moment_on_the_guest_μB": 3.57, "highest_filled_orbital": {"eV": 1.15, "percent_on_the_guest": 54}, "lowest_empty_orbital": {"eV": 2.21, "percent_on_the_guest": 44}}, "-2": {"is_settled": false, "nearest_atoms_Å": {"O": [2.03, 2.03, 2.06, 2.06, 2.06, 2.06]}, "guest_off_its_site_Å": 0.0, "largest_move_of_a_host_atom_Å": 0.12, "the_cell's_moment_μB": 5, "moment_on_the_guest_μB": 4.21, "highest_filled_orbital": {"eV": 1.66, "percent_on_the_guest": 58}, "lowest_empty_orbital": {"eV": 2.39, "percent_on_the_guest": 0}}}}, "HSE06": {"moments_and_shares": "Hirshfeld's and Voronoi's, in our DFT code", "nearest_atoms_of_the_replaced_atom_Å": {"O": [1.94, 1.94, 1.94, 1.94, 1.99, 1.99]}, "by_charge": {"+3": {"is_settled": false, "nearest_atoms_Å": {"O": [1.79, 1.81, 1.85, 1.9, 1.9, 1.91]}, "guest_off_its_site_Å": 0.21, "largest_move_of_a_host_atom_Å": 0.94, "the_cell's_moment_μB": 2, "moment_on_the_guest_μB": 2.69, "highest_filled_orbital": {"eV": -0.18, "percent_on_the_guest": 0}, "lowest_empty_orbital": {"eV": 1.41, "percent_on_the_guest": 12}}, "+2": {"is_settled": false, "nearest_atoms_Å": {"O": [1.83, 1.84, 1.86, 1.9, 1.9, 1.91]}, "guest_off_its_site_Å": 0.21, "largest_move_of_a_host_atom_Å": 0.9, "the_cell's_moment_μB": 3, "moment_on_the_guest_μB": 2.81, "highest_filled_orbital": {"eV": -0.16, "percent_on_the_guest": 0}, "lowest_empty_orbital": {"eV": 3.27, "percent_on_the_guest": 37}}, "0": {"is_settled": false, "nearest_atoms_Å": {"O": [1.9, 1.9, 1.9, 1.9, 1.93, 1.94]}, "guest_off_its_site_Å": 0.0, "largest_move_of_a_host_atom_Å": 0.06, "the_cell's_moment_μB": 3, "moment_on_the_guest_μB": 2.84, "highest_filled_orbital": {"eV": -0.14, "percent_on_the_guest": 0}, "lowest_empty_orbital": {"eV": 2.85, "percent_on_the_guest": 42}}, "-1": {"is_settled": false, "nearest_atoms_Å": {"O": [1.95, 1.95, 1.94, 1.95, 2.1, 2.1]}, "guest_off_its_site_Å": 0.0, "largest_move_of_a_host_atom_Å": 0.11, "the_cell's_moment_μB": 4, "moment_on_the_guest_μB": 3.63, "highest_filled_orbital": {"eV": 0.45, "percent_on_the_guest": 43}, "lowest_empty_orbital": {"eV": 3.53, "percent_on_the_guest": 30}}, "-2": {"is_settled": false, "nearest_atoms_Å": {"O": [2.08, 2.08, 2.11, 2.11, 2.11, 2.11]}, "guest_off_its_site_Å": 0.0, "largest_move_of_a_host_atom_Å": 0.17, "the_cell's_moment_μB": 5, "moment_on_the_guest_μB": 4.41, "highest_filled_orbital": {"eV": 1.29, "percent_on_the_guest": 54}, "lowest_empty_orbital": {"eV": 3.57, "percent_on_the_guest": 0}}, "-3": {"is_settled": false, "nearest_atoms_Å": {"O": [2.08, 2.08, 2.11, 2.11, 2.11, 2.11]}, "guest_off_its_site_Å": 0.0, "largest_move_of_a_host_atom_Å": 0.17, "the_cell's_moment_μB": 4, "moment_on_the_guest_μB": 4.41, "highest_filled_orbital": {"eV": 2.15, "percent_on_the_guest": 0}, "lowest_empty_orbital": {"eV": 3.54, "percent_on_the_guest": 0}}}}, "DD-RSH-CAM": {"moments_and_shares": "Hirshfeld's and Voronoi's, in our DFT code", "nearest_atoms_of_the_replaced_atom_Å": {"O": [1.94, 1.94, 1.94, 1.94, 1.99, 1.99]}, "by_charge": {"+3": {"is_settled": false, "nearest_atoms_Å": {"O": [1.84, 1.89, 1.89, 1.89, 1.91, 1.94]}, "guest_off_its_site_Å": 0.08, "largest_move_of_a_host_atom_Å": 0.23, "the_cell's_moment_μB": 0, "moment_on_the_guest_μB": 3.03, "highest_filled_orbital": {"eV": -0.2, "percent_on_the_guest": 0}, "lowest_empty_orbital": {"eV": 2.46, "percent_on_the_guest": 1}}, "+2": {"is_settled": false, "nearest_atoms_Å": {"O": [1.89, 1.89, 1.9, 1.9, 1.9, 1.91]}, "guest_off_its_site_Å": 0.01, "largest_move_of_a_host_atom_Å": 0.22, "the_cell's_moment_μB": 1, "moment_on_the_guest_μB": 3.05, "highest_filled_orbital": {"eV": -0.17, "percent_on_the_guest": 0}, "lowest_empty_orbital": {"eV": 2.47, "percent_on_the_guest": 1}}, "0": {"is_settled": false, "nearest_atoms_Å": {"O": [1.9, 1.9, 1.9, 1.9, 1.94, 1.94]}, "guest_off_its_site_Å": 0.0, "largest_move_of_a_host_atom_Å": 0.05, "the_cell's_moment_μB": 3, "moment_on_the_guest_μB": 3.06, "highest_filled_orbital": {"eV": -0.15, "percent_on_the_guest": 0}, "lowest_empty_orbital": {"eV": 3.27, "percent_on_the_guest": 43}}, "-1": {"is_settled": false, "nearest_atoms_Å": {"O": [1.95, 1.95, 1.95, 1.95, 2.11, 2.11]}, "guest_off_its_site_Å": 0.0, "largest_move_of_a_host_atom_Å": 0.12, "the_cell's_moment_μB": 4, "moment_on_the_guest_μB": 3.75, "highest_filled_orbital": {"eV": -0.17, "percent_on_the_guest": 0}, "lowest_empty_orbital": {"eV": 4.24, "percent_on_the_guest": 27}}, "-2": {"is_settled": false, "nearest_atoms_Å": {"O": [2.1, 2.1, 2.12, 2.12, 2.12, 2.12]}, "guest_off_its_site_Å": 0.0, "largest_move_of_a_host_atom_Å": 0.19, "the_cell's_moment_μB": 5, "moment_on_the_guest_μB": 4.53, "highest_filled_orbital": {"eV": 0.66, "percent_on_the_guest": 44}, "lowest_empty_orbital": {"eV": 4.26, "percent_on_the_guest": 0}}, "-3": {"is_settled": false, "nearest_atoms_Å": {"O": [2.12, 2.12, 2.13, 2.13, 2.13, 2.13]}, "guest_off_its_site_Å": 0.0, "largest_move_of_a_host_atom_Å": 0.2, "the_cell's_moment_μB": 6, "moment_on_the_guest_μB": 4.54, "highest_filled_orbital": {"eV": 1.65, "percent_on_the_guest": 0}, "lowest_empty_orbital": {"eV": 4.18, "percent_on_the_guest": 0}}}}}, "structure": {"host": {"relaxed_in": "r²SCAN", "relaxed_by": "our DFT code", "cell": {"a": 4.596, "c": 2.953}, "sites": [["Ti", "2a", 0, 0, 0], ["O", "4f", 0.3046, 0.3046, 0]], "starting_structure": "a measured one from the Crystallography Open Database"}, "defect_in_r²SCAN": {"supercell_vectors_Å": [[9.193, 0.0, -2.953], [0.0, 4.596, -8.859], [4.596, 9.193, 0.0]], "the_16_nearest_atoms_from_the_guest_by_charge_Å": {"+3, not settled": [["O", -0.62, 0.98, 1.26], ["O", -1.11, -1.35, -0.12], ["O", 1.63, 0.65, -0.62], ["O", -0.74, 0.9, -1.5], ["O", 1.04, -0.86, 1.36], ["O", 1.29, -0.53, -1.4], ["Ti", 0.33, 0.0, 2.93], ["Ti", 0.09, 0.17, -3.12], ["O", -2.99, 1.47, -0.07], ["O", -1.19, -1.32, 2.84], ["Ti", -2.1, -2.3, 1.47], ["O", -1.19, 3.26, -0.09], ["Ti", -2.13, -2.27, -1.57], ["Ti", -2.12, 2.32, -1.54], ["O", -1.13, -1.36, -3.02], ["O", 1.59, -3.12, -0.14]], "0, not settled": [["O", 0.88, -0.89, 1.43], ["O", -0.89, 0.88, 1.43], ["O", -0.88, 0.88, -1.43], ["O", 0.88, -0.89, -1.43], ["O", 1.35, 1.36, 0.0], ["O", -1.36, -1.36, 0.0], ["Ti", 0.01, 0.0, -2.94], ["Ti", -0.01, -0.01, 2.94], ["O", 3.19, -1.4, 0.0], ["O", -3.2, 1.4, 0.0], ["O", -1.39, 3.21, 0.0], ["O", 1.39, -3.21, 0.0], ["Ti", 2.28, 2.27, -1.48], ["Ti", -2.28, -2.28, -1.47], ["Ti", -2.27, 2.29, -1.47], ["Ti", 2.28, 2.28, 1.48]], "-1, not settled": [["O", 0.89, -0.9, 1.46], ["O", 0.9, -0.89, -1.46], ["O", -0.89, 0.9, -1.46], ["O", -0.9, 0.9, 1.46], ["O", 1.45, 1.45, 0.0], ["O", -1.45, -1.45, 0.0], ["Ti", 0.0, 0.0, -2.9], ["Ti", 0.0, 0.0, 2.9], ["O", 1.4, -3.19, 0.0], ["O", -1.4, 3.19, 0.0], ["O", 3.2, -1.4, 0.0], ["O", -3.2, 1.4, 0.0], ["Ti", 2.28, 2.29, -1.45], ["Ti", -2.28, -2.29, 1.45], ["Ti", -2.29, 2.29, 1.47], ["Ti", 2.29, 2.29, 1.46]], "-2, not settled": [["O", 1.44, 1.43, 0.0], ["O", -1.44, -1.43, 0.0], ["O", 0.94, -0.94, 1.58], ["O", -0.94, 0.94, -1.58], ["O", 0.94, -0.93, -1.58], ["O", -0.94, 0.93, 1.58], ["Ti", -0.01, 0.01, -2.93], ["Ti", 0.01, -0.01, 2.93], ["O", -1.4, 3.19, 0.0], ["O", 1.4, -3.19, 0.0], ["O", -3.19, 1.4, 0.0], ["O", 3.19, -1.4, 0.0], ["Ti", 2.25, -2.25, -1.47], ["Ti", -2.25, 2.25, 1.47], ["Ti", 2.26, -2.27, 1.48], ["Ti", -2.26, 2.27, -1.48]]}}}, "notes": {"on all the methods": ["Charges from +3 to −3 were calculated, in a supercell of 78 atoms whose images lie 9.7 Å apart. There, at one mean-value k-point, away from Γ, VASP relaxed 58 defect structures with PBEsol, and then, with r²SCAN, the best at each charge that the defect held. A relaxation stops, often at its first step in the second functional, once it is predicted to gain under 4 meV more in the first or 8 meV in the second (16 after its first step), and that gain is counted. One that runs out of steps may have up to 50 meV left. The size correction (after Kumagai and Oba) uses a static permittivity of over 200. Of the structures in PBEsol, 16 began from random distortions, at charges of +3, 0, −1 and −2. Where PBEsol left other forms near the best there, the lowest few were relaxed in r²SCAN too. That stage found no clearly lower state that is counted. After all that, two more structures were supplied, since other runs of ours suggested a lower state or a further stable charge. At +3 there was one from a separate search of ours for the same defect, in r²SCAN and HSE06, whose moves of the atoms were copied from a wider supercell. At +2 there was one that we had relaxed from the structure that was supplied at the next charge. Each was relaxed in r²SCAN in the first supercell and, if it was sound there, in the larger one, which decides. That lowered r²SCAN's own state by 0.39 eV at +3. At +2 it gave no clearly lower state that is counted in r²SCAN.", "Only the nearest neighbours are listed, so longer bonds may be left out.", "Every value leaves out spin–orbit coupling, which in r²SCAN hardly changes the host's gap.", "The host was relaxed with its symmetry kept. On a coarser k-mesh that both codes took, VASP's gap with the supercell's PAW files differs from our DFT code's in HSE06 by −0.077 eV (−2.3%), and in DD-RSH-CAM by −0.083 eV (−2.1%). The conduction-band bottom is set by our DFT code's gap, so depths below it from VASP's cells would change by as much against VASP's own.", "DD-RSH-CAM's share of exact exchange comes from the electronic permittivity in r²SCAN, and wasn't made self-consistent. Fitted to the screening in the random-phase approximation on r²SCAN's bands, its inverse range is 1.44 Å⁻¹.", "The search can still miss a lower structure. In 91 settled defects of a random sample, twelve further random starting structures at each charge that they held lowered the least energy at some Fermi level by over 0.1 eV in 11, in r²SCAN's first supercell. The median of those falls was 0.4 eV (17% of the gap), and the largest 1.9 eV. Counting unstable charges too, 27 of 424 states fell by over 0.1 eV. This record's values include no such further random structures.", "To scale any error here, 0.1 eV is 3% of this crystal's gap in HSE06. The tests and other runs of ours that the methods' notes cite mostly used earlier builds of the programs."], "on r²SCAN": ["At a charge of +2, HSE06's search found another spin lower, by up to 1.10 eV. That may not have been run or counted in r²SCAN, so its energy there may be too high, and a level wrong or missing.", "Aligned by the mean electrostatic potential, HSE06's valence-band top lies 0.63 eV below r²SCAN's, and its conduction-band bottom 0.56 eV above r²SCAN's, whose gap is 2.19 eV with the supercell's settings. Unless it is said below, a deep level stays put while those edges move, so its depth changes by that edge's shift.", "With r²SCAN, VASP also relaxed the states that are stable or nearly so in a larger supercell, of 192 atoms whose images lie 13.0 Å apart, and corrected them likewise. That changed their energies by +0.35 eV at +3, −0.12 eV at +2, 0.00 eV at 0, +0.02 eV at −1 and +0.08 eV at −2. The results include those changes, while the structures and the relaxation that follows a capture are the first cell's. Any other charge takes the change of the nearest one that was repeated. Counting from the valence-band top, the first cell alone gave (+3/0) unsettled at 0.38 eV; (0/−1) at 2.06 eV; (−1/−2) at 2.48 eV. Not all of that is settled.", "The level (+3/+1) isn't given: a further electron may well be held like the one before it, but this method can't show how deeply.", "At a charge of +3, with two unpaired electrons and 83% of the atoms' spin on one Mn, it has 6 O at 1.71 to 1.97 Å, where Ti had 6 O at 1.95 to 1.98 Å, and one O atom has moved 1.0 Å off its site, and two O have formed a bond of 1.45 Å. At a charge of 0, with three unpaired electrons and 95% of the atoms' spin on one Mn, it has 6 O at 1.90 to 1.92 Å, where Ti had 6 O at 1.95 to 1.98 Å. At a charge of −1, with four unpaired electrons and 90% of the atoms' spin on one Mn, it has 6 O at 1.94 to 2.05 Å, where Ti had 6 O at 1.95 to 1.98 Å. At a charge of −2, with five unpaired electrons and 86% of the atoms' spin on one Mn, it has 6 O at 2.03 to 2.06 Å, where Ti had 6 O at 1.95 to 1.98 Å.", "The following capture's numbers are only for information, and aren't settled, since the energy of one of its two charges isn't. At a charge of −1 the defect can capture a hole from the valence-band top, which frees 2.08 eV. The atoms then move, by 1.2 amu^½ Å in mass-weighted distance, and give 0.82 eV to phonons, so the emission peaks at 1.26 eV. Of that relaxation, 0.25 eV is the correction for the cell's size, mostly for the ions' polarisation beyond it. The motion and its forces are only those within the cell. By the forces that set off that motion, the phonons' mean energy is 81 meV, and so the Huang–Rhys factor is 10. That makes the band 0.60 eV wide at half its height in the cold, and 0.63 eV at 300 K. The two states' parabolas cross 0.49 eV up, which is the classical barrier to capture without light. Any error in HSE06's gap passes into these energies.", "Where Mn has a partly filled d or f shell, its levels are less sure, since r²SCAN misplaces such a shell. At a charge of −3 a state with four unpaired electrons lay lowest in PBEsol, but had some of its charge in a band. So the one that was kept, with no unpaired electrons, may be an excited state, and that charge more stable than it seems.", "These further numbers aren't settled. A state at a charge of +1 isn't counted, since some of the charge is in a band. If it is counted, then by r²SCAN's own states, at +3, +2, +1, 0, −1, −2 and −3, (+2/+1) lies 0.22 eV inside the valence band, and (+3/0) lies 0.26 eV above the valence-band top. A carrier in a wide orbital is counted from its band edge there, and moves with it from r²SCAN to HSE06. The energy of so spread a hole depends on the cell. At its one k-point, the perfect crystal's highest filled level lies 0.13 eV below the valence-band top.", "Whether a charge more negative than +1 is stable isn't known, since that turns on an energy that this method can't give.", "These numbers aren't settled, and are only for information. The charges that came out stable are +3, 0, −1 and −2. With the Fermi level at the valence-band top, the formation energy came out at 3.79 eV or less at a charge of +1, 0.17 eV at 0, 2.25 eV at −1 and 4.79 eV at −2. A bound isn't a run's energy, but that of the next charge with a weakly bound carrier added. Counted from the valence-band top, the runs put the level (+3/0) at 0.26 eV, the level (0/−1) at 2.08 eV and the level (−1/−2) at 2.54 eV. In mid-gap the formation energy came out at 0.17 eV.", "No formation energy is given at a charge of −3, where the spin that lay lowest in PBEsol had some of its charge in a band, so that the one that was kept may be an excited state.", "O₂ is taken as no richer than at 1000 K and 1 bar, and all else is at 0 K. With the Fermi level less than 0.21 eV above the valence-band top its energy is below zero, so it would form until it had pushed the Fermi level back.", "In such a compound of Ti, HSE06's gap may be too wide as well as too narrow, and the levels' depths err with it. The edges' error also passes into the formation energies of charged states, and of those with a shallow or localised carrier.", "At a charge of +3, some of the holes are in a bond between the host's own O atoms. In r²SCAN the lowest such bond that we found in the perfect crystal, calculated likewise, has its own level (+2/0) 0.12 eV above the valence-band top.", "The chemical potentials rest on energies at 0 K in r²SCAN, by our DFT code, of the elements, the host and any competing phases, each relaxed within its symmetry and searched for lower magnetic states in small cells. Those phases were picked from lists of known and predicted crystals by earlier calculations and learned potentials' estimates, so one may have been missed. Unmeasured cells that seem to be only the host with a little of the guest weren't counted.", "The formation energy depends only on the difference between the two chemical potentials, and other pairs may give the same."], "on HSE06": ["Our DFT code then relaxed the perfect cell and eleven of the defect's structures in HSE06, on the same lattice. The perfect cell's atoms moved by up to 0.01 Å, which gained 0.06 eV, and the defect's structures were given the same moves beforehand. The valence-band top and the gap of 3.42 eV are HSE06's by our DFT code for the crystal's own cell, whose atoms were relaxed likewise, but on a k-mesh and with its symmetry kept. That widened the gap by 0.04 eV.", "At a charge of +2, some of the holes are in a bond between the host's own O atoms. In HSE06 the lowest such bond that we found in the perfect crystal, calculated likewise, has its own level (+2/0) 0.47 eV above the valence-band top. The defect's state in HSE06 lies only 0.09 eV lower than it would with such holes in such bonds far away, so they are taken as the host's, and that method counts no charge from +2 up. Whether a charge more positive than 0 is stable isn't known.", "At each structure's end our DFT code searched for a lower electronic state, with the net spin free. The atoms were held in that search, so it can miss a state that is lower only once they have moved. At a charge of +2 the state that counts is that search's, with three unpaired electrons, and lies 1.10 eV below the state with one unpaired electron from which the search began, which is part of its gain on relaxing.", "At a charge of +3 the defect was also relaxed from the structure and spin that it has in DD-RSH-CAM, which gave no clearly lower state that it holds tightly. Last, this hybrid relaxed the defect straight from each supplied structure. At +3 and +2 that gave the state that counts, whose gain on relaxing is from there.", "With r²SCAN, VASP also relaxed the states that are stable or nearly so in a larger supercell, of 192 atoms whose images lie 13.0 Å apart, and corrected them likewise. That changed their energies by +0.35 eV at +3, −0.12 eV at +2, 0.00 eV at 0, +0.02 eV at −1 and +0.08 eV at −2. HSE06 wasn't run in that cell, and its energies at those charges are given the same changes. Any other charge takes the change of the nearest one that was repeated. But the hybrid's state takes +0.15 eV at +2 instead, which is r²SCAN's change for another of its structures or spins.", "As the Fermi level rises through the gap, the defect's charge seems to go from +3 to +2, then 0, then −1, then −2, then −3. (+3/+2) isn't settled, and came out 0.14 eV above the valence-band top and 3.28 eV below the conduction-band bottom. (+2/0) isn't settled: at a charge of +1, a further electron may well be held like the one before it, but this method can't show by how much. Whatever that state's energy, the charges +2 and 0 cross 0.52 eV above the valence-band top and 2.90 eV below the conduction-band bottom. The charge of 0 may not be stable at all, since the state at a charge of +1 may lie lower. (0/−1) isn't settled, and came out 1.63 eV above the valence-band top and 1.79 eV below the conduction-band bottom. (−1/−2) isn't settled, and came out 2.40 eV above the valence-band top and 1.02 eV below the conduction-band bottom. (−2/−3) isn't settled, and came out 2.87 eV above the valence-band top and 0.55 eV below the conduction-band bottom.", "Counting from the valence-band top, the study from r²SCAN's energies, in HSE06's gap of 3.38 eV on r²SCAN's structure, has (+3/0) unsettled at 0.26 eV; (0/−1) at 2.08 eV; (−1/−2) at 2.54 eV. Not all of that study's levels are settled.", "At a charge of +3, with two unpaired electrons and 72% of the atoms' spin on one Mn, it has 6 O at 1.79 to 1.91 Å, where Ti had 6 O at 1.94 to 1.99 Å, and one O atom has moved 0.9 Å off its site, and two O have formed a bond of 1.41 Å. At a charge of +2, with three unpaired electrons and 91% of the atoms' spin on one Mn, it has 6 O at 1.83 to 1.91 Å, where Ti had 6 O at 1.94 to 1.99 Å, and one O atom has moved 0.9 Å off its site, and two O have formed a bond of 1.42 Å. At a charge of 0, with three unpaired electrons and 94% of the atoms' spin on one Mn, it has 6 O at 1.90 to 1.94 Å, where Ti had 6 O at 1.94 to 1.99 Å. At a charge of −1, with four unpaired electrons and 91% of the atoms' spin on one Mn, it has 6 O at 1.94 to 2.10 Å, where Ti had 6 O at 1.94 to 1.99 Å. At a charge of −2, with five unpaired electrons and 88% of the atoms' spin on one Mn, it has 6 O at 2.08 to 2.11 Å, where Ti had 6 O at 1.94 to 1.99 Å.", "The defect's own relaxation in HSE06 gained 1.54 eV at +3, 1.22 eV at +2, 0.01 eV at 0, 0.04 eV at −1, 0.15 eV at −2 and 1.36 eV at −3.", "The following capture's numbers are only for information, and aren't settled, since its level isn't. At a charge of 0 the defect can capture an electron from the conduction-band bottom, which frees 1.79 eV. The atoms then move, by 1.5 amu^½ Å in mass-weighted distance, and give 1.11 eV to phonons, so the emission peaks at 0.68 eV. Of that relaxation, 0.30 eV is the correction for the cell's size, mostly for the ions' polarisation beyond it. The motion and its forces are only those within the cell. By the forces that set off that motion, the phonons' mean energy is 78 meV, and so the Huang–Rhys factor is 14. That makes the band 0.69 eV wide at half its height in the cold, and 0.73 eV at 300 K. The two states' parabolas cross 0.11 eV up, which is the classical barrier to capture without light. Any error in HSE06's gap passes into these energies.", "Where Mn has a partly filled d or f shell, its levels are less sure, since its starting structures and spins come mostly from semilocal functionals, and a hybrid too can misplace such a shell. That near the valence-band top, and at so high a charge, (+3/+2) may not lie in the gap at all, given the error of the correction for the cell's size.", "In such a compound of Ti, HSE06's gap may be too wide as well as too narrow, and the levels' depths err with it.", "The search can miss holes that are trapped on separate anions, and the hybrid was given a further start for them only where its notes say so, on one choice of atoms. So a state with several holes may lie lower than any here, by some tenths of an eV or more, which would move or add levels on the valence band's side."], "on DD-RSH-CAM": ["Our DFT code then relaxed the perfect cell and eleven of the defect's structures in DD-RSH-CAM, on the same lattice. The perfect cell's atoms moved by up to 0.02 Å, which gained 0.12 eV, and the defect's structures were given the same moves beforehand. The valence-band top and the gap of 4.12 eV are DD-RSH-CAM's by our DFT code for the crystal's own cell, whose atoms were relaxed likewise, but on a k-mesh and with its symmetry kept. That widened the gap by 0.07 eV. DD-RSH-CAM's share of exact exchange falls from 100% at short range to 14% at long range, which is the inverse of the crystal's electronic permittivity, and is half way between at 0.3 Å. Where a band edge is made of d levels whose shell isn't full, DD-RSH-CAM's gap can be far too wide: by 1 to 3 eV in the monoxides from MnO to NiO (Liu et al., 2020, J. Phys.: Condens. Matter 32, 015502). In our tests it is 0.7 eV too wide in TiO₂, whose shell is empty, and in LiCoO₂, whose cobalt has no moment, it is 6.5 eV where HSE06 gives 4.2.", "At each structure's end our DFT code searched for a lower electronic state, with the net spin free. The atoms were held in that search, so it can miss a state that is lower only once they have moved. At a charge of +3 the state that counts is that search's, with opposed moments and no net spin, and lies 0.07 eV below the state with two unpaired electrons from which the search began, which is part of its gain on relaxing. At a charge of −3 the state that counts is that search's, with six unpaired electrons, and lies 5.34 eV below the state with no net spin from which the search began, which is part of its gain on relaxing.", "At a charge of +3 the defect was also relaxed from the structure and spin that it has in HSE06, which gave no clearly lower state that it holds tightly. Last, this hybrid relaxed the defect straight from each supplied structure. At +3 and +2 that gave no clearly lower state that is counted.", "With r²SCAN, VASP also relaxed the states that are stable or nearly so in a larger supercell, of 192 atoms whose images lie 13.0 Å apart, and corrected them likewise. That changed their energies by +0.35 eV at +3, −0.12 eV at +2, 0.00 eV at 0, +0.02 eV at −1 and +0.08 eV at −2. DD-RSH-CAM wasn't run in that cell, and its energies at those charges are given the same changes. Any other charge takes the change of the nearest one that was repeated. But the hybrid's state takes +0.16 eV at +3 instead, which is r²SCAN's change for another of its structures or spins.", "As the Fermi level rises through the gap, the defect's charge seems to go from +3 to +2, then 0, then −1, then −2, then −3. (+3/+2) lies 0.66 eV above the valence-band top and 3.45 eV below the conduction-band bottom. (+2/0) isn't settled: at a charge of +1, a further electron may well be held like the one before it, but this method can't show by how much. Whatever that state's energy, the charges +2 and 0 cross 0.94 eV above the valence-band top and 3.18 eV below the conduction-band bottom. The charge of 0 may not be stable at all, since the state at a charge of +1 may lie lower. (0/−1) isn't settled, and came out 1.28 eV above the valence-band top and 2.84 eV below the conduction-band bottom. (−1/−2) isn't settled, and came out 2.37 eV above the valence-band top and 1.75 eV below the conduction-band bottom. (−2/−3) isn't settled, and came out 2.99 eV above the valence-band top and 1.13 eV below the conduction-band bottom.", "Counting from the valence-band top, the study from r²SCAN's energies, in HSE06's gap of 3.4 eV, has (+3/0) unsettled at 0.26 eV; (0/−1) at 2.08 eV; (−1/−2) at 2.54 eV. That puts (0/−1) 1.30 eV and (−1/−2) 0.84 eV below HSE06's conduction-band bottom. Not all of that study's levels are settled.", "At a charge of +3, it has 6 O at 1.84 to 1.94 Å, where Ti had 6 O at 1.94 to 2.00 Å. At a charge of +2, with one unpaired electron and 58% of the atoms' spin on one Mn, it has 6 O at 1.89 to 1.91 Å, where Ti had 6 O at 1.94 to 2.00 Å. At a charge of 0, with three unpaired electrons and 95% of the atoms' spin on one Mn, it has 6 O at 1.90 to 1.94 Å, where Ti had 6 O at 1.94 to 2.00 Å. At a charge of −1, with four unpaired electrons and 93% of the atoms' spin on one Mn, it has 6 O at 1.95 to 2.11 Å, where Ti had 6 O at 1.94 to 2.00 Å. At a charge of −2, with five unpaired electrons and 91% of the atoms' spin on one Mn, it has 6 O at 2.11 Å, where Ti had 6 O at 1.94 to 2.00 Å.", "The defect's own relaxation in DD-RSH-CAM gained 2.22 eV at +3, 0.98 eV at +2, 0.01 eV at 0, 0.08 eV at −1, 0.30 eV at −2 and 5.59 eV at −3.", "The following capture's numbers are only for information, and aren't settled, since its level isn't. At a charge of −2 the defect can capture a hole from the valence-band top, which frees 2.37 eV. The atoms then move, by 1.8 amu^½ Å in mass-weighted distance, and give 1.33 eV to phonons, so the emission peaks at 1.03 eV. Of that relaxation, 0.28 eV is the correction for the cell's size, mostly for the ions' polarisation beyond it. The motion and its forces are only those within the cell. By the forces that set off that motion, the phonons' mean energy is 67 meV, and so the Huang–Rhys factor is 20. That makes the band 0.71 eV wide at half its height in the cold, and 0.76 eV at 300 K. The two states' parabolas cross 0.20 eV up, which is the classical barrier to capture without light. Any error in DD-RSH-CAM's gap passes into these energies.", "Where Mn has a partly filled d or f shell, its levels are less sure, since its starting structures and spins come mostly from semilocal functionals, and a hybrid too can misplace such a shell.", "The search can miss holes that are trapped on separate anions, and the hybrid was given a further start for them only where its notes say so, on one choice of atoms. So a state with several holes may lie lower than any here, by some tenths of an eV or more, which would move or add levels on the valence band's side."]}, "run_times": ["HSE06 single point, with a search for lower states, in our DFT code (78 atoms): 19 s on one H200.", "HSE06 relaxation, with a search for lower states, in our DFT code (78 atoms): 16 s on one H200.", "HSE06 band edges of the host in our DFT code (6 atoms): 11 s on 16 vCPUs (AMD EPYC).", "HSE06 relaxation of the host's own cell in our DFT code (6 atoms): 34 s on 8 vCPUs (Intel Xeon).", "HSE06 band edges of the host in our DFT code (6 atoms): 11 s on 8 vCPUs (AMD EPYC).", "HSE06 relaxation, with a search for lower states, in our DFT code, 9 runs (78 atoms): 692 to 3,803 s each on 8 vCPUs (AMD EPYC, Intel Xeon).", "DD-RSH-CAM single point, with a search for lower states, in our DFT code (78 atoms): 27 s on one H200.", "DD-RSH-CAM relaxation, with a search for lower states, in our DFT code (78 atoms): 14 s on one H200.", "DD-RSH-CAM band edges of the host in our DFT code (6 atoms): 13 s on 16 vCPUs (AMD EPYC).", "DD-RSH-CAM relaxation of the host's own cell in our DFT code (6 atoms): 21 s on 8 vCPUs (AMD EPYC).", "DD-RSH-CAM band edges of the host in our DFT code (6 atoms): 43 s on 8 vCPUs (Intel Xeon).", "DD-RSH-CAM relaxation, with a search for lower states, in our DFT code, 10 runs (78 atoms): 1,068 to 7,602 s each on 8 vCPUs (AMD EPYC, Intel Xeon).", "HSE06 relaxation, with a search for lower states, in our DFT code, 3 runs (78 atoms): 23 to 42 s each on one H100.", "HSE06 single point, with a search for lower states, in our DFT code (78 atoms): 472 s on 8 vCPUs (Intel Xeon).", "DD-RSH-CAM relaxation, with a search for lower states, in our DFT code, 2 runs (78 atoms): 60 to 80 s each on one H100.", "DD-RSH-CAM single point, with a search for lower states, in our DFT code (78 atoms): 1,614 s on 8 vCPUs (Intel Xeon).", "HSE06 single point of a reference in our DFT code, 2 runs (2 to 29 atoms): 37 to 1,838 s each on 8 vCPUs (AMD EPYC).", "r²SCAN single point, with a search for lower states, in our DFT code, 5 runs (78 atoms): 59 to 221 s each on 8 vCPUs (AMD EPYC, Intel Xeon).", "r²SCAN single point of a reference in our DFT code, 2 runs (2 to 29 atoms): 6 to 104 s each on 8 vCPUs (AMD EPYC)."]}